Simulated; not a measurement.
{"formula": "LiTlNd2Mo4O16", "space_group": "C2/c", "property": "point defect", "of": {"defect": "Dy on Nd's site"}, "method": {"name": "HSE06 supercell at one k-point, with the atoms held where r²SCAN left them after a search in PBEsol, and corrected for its size, with the 4f electrons of Dy held in the core, as many as Dy³⁺ has", "program": "VASP 6.6.1, with our DFT code for the band gap and the permittivities, and pydefect 0.10.1 for the correction", "known_error": "This sort of defect wasn't checked systematically, but donors' levels deeper than 0.1 eV were 0.3 eV from measured ones on average, and anion vacancies' 0.5 eV; any level at which the 4f shell of Dy gains or loses an electron is missing, and so is any charge that needs one."}, "notes": ["Charges from +2 to −2 were calculated, in a supercell of 144 atoms whose images lie 10.3 Å apart. There, at one mean-value k-point, away from Γ, VASP relaxed 17 defect structures with PBEsol, and then, with r²SCAN, the best at each charge that the defect held. A relaxation stops, often at its first step in the second functional, once it is predicted to gain under 4 meV more in the first or 8 meV in the second, and that gain is counted. One that runs out of steps may have up to 50 meV left. The size correction (after Kumagai and Oba) uses a static permittivity of 11.8 to 16.1 by axis.", "An electron that might trap itself beside it wasn't sought.", "The remaining notes are on the crystal's structure and ground state.", "Nd is calculated as trivalent, with its 4f electrons held in the core, so their moment and levels are left out. Its PAW file is pslibrary's, regenerated with an added f projector that was set by agreement with VASP.", "The gap in r²SCAN is usually too narrow, but the 4f levels that are left out, above all Pr's and Tb's, can really lie inside a wide gap, and make the real one narrower still.", "The ground state's values with spin–orbit coupling are our DFT code's without it, plus the changes that VASP finds in r²SCAN, since our DFT code can't add it with our PAW files that hold 4f electrons in the core."], "caution": "Some of these results are doubtful; see the notes after them.", "values": {"stable_charges": null, "transition_levels": null}, "structure": {"cell": {"a": 5.331, "b": 12.956, "c": 19.656, "beta": 93.43}, "sites": [["Li", "4e", 0, 0.1848, 0.25], ["Tl", "4e", 0, 0.4649, 0.25], ["Nd", "8f", -0.0001, 0.3536, 0.0337], ["Mo", "8f", 0.0127, 0.2474, 0.6495], ["Mo", "8f", 0.0168, 0.0621, 0.0929], ["O", "8f", 0.1024, 0.0936, 0.3298], ["O", "8f", 0.1263, 0.3635, 0.8296], ["O", "8f", 0.1509, 0.1658, 0.0431], ["O", "8f", 0.1704, 0.2611, 0.5694], ["O", "8f", 0.2222, 0.044, 0.6022], ["O", "8f", 0.231, 0.2119, 0.715], ["O", "8f", 0.235, 0.1561, 0.8651], ["O", "8f", 0.2452, 0.4802, 0.5401]], "relaxed_in": "r²SCAN", "starting_structure": "a calculated one from the Materials Project"}, "ground_state": {"method": "r²SCAN", "program": "our DFT code", "energy_above_hull_meV_per_atom": 0, "magnetic_order_without_4f_moments": "none"}, "notes_on_the_results": {"notes": ["VASP then ran HSE06 on two of the defect's structures and on the perfect cell, with the atoms held. Those are the states that were stable in r²SCAN or might become so, and the hybrid hasn't tested any other charge. The valence-band top is the perfect cell's highest level, moved by r²SCAN's step from its k-point to the true top, and the gap of 3.8 eV is HSE06's by our DFT code. These values leave out spin–orbit coupling, which hardly changes the ground state's gap. The 4f electrons of Nd are held in the core, so any band edge, level or trapping that they would bring is left out.", "Its levels in HSE06 aren't settled, since the study in r²SCAN, with self-interaction taken out, traps a hole on it, and the hybrid binds it less than that study does, and by under 0.6 eV if at all, on a structure from that study.", "Counting from the valence-band top, the study from r²SCAN's energies, in the same gap, has (+1/0) at 0.70 eV. That study's energy at a charge of +1 isn't plain r²SCAN's, whose self-interaction tends to spread a carrier. The trapped hole's energy is taken from its orbital, as calculated in the same structure without that carrier. Not all of that study's levels are settled.", "These further numbers aren't settled. By HSE06's own states, at +1 and 0, (+1/0) lies 0.26 eV above the valence-band top."]}, "run_times": {"this_property": ["Our DFT code, r²SCAN single point, 2 runs (48 atoms): 14 s (20 k-points) and 26 s (75 k-points) on 16 vCPUs (Intel Xeon).", "Our DFT code, HSE06 single point with band energies (48 atoms, 12 k-points, bands at 2 k-points): 4.5 min on 32 vCPUs (Intel Xeon).", "Our DFT code, r²SCAN single point with band energies (48 atoms, 45 k-points, bands at 4 k-points): 31 s on 16 vCPUs (Intel Xeon).", "Our DFT code, r²SCAN DFPT Γ-point phonons, permittivity and Born charges with their ground state (48 atoms, 20 k-points, 72-point k-mesh for the field's response in a reduced basis): 1.8 h on 16 vCPUs (Intel Xeon).", "pydefect, finite-size charge corrections, 21 runs: 2 to 6 s each on 4 vCPUs, summing to 66 s.", "Its runs, timed or not, include those on the perfect crystal, and the semilocal search for the defect's structures."]}}